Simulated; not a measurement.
{"formula": "FeNi2", "space_group": "Cmcm", "property": "magnetic ground state among collinear orders", "method": {"name": "r²SCAN", "program": "dft", "known_error": "On metals of V to Ni other than oxides and halides in our tests, it told rightly whether a magnet has a net moment or is an antiferromagnet in 82 of 96, made strong magnets' net moments 14% too large on average, and gave moments to 13 of 22 that have no magnetic order. Its competing phases and elements may have used any of our builds. Put on one zero, their energies agreed within 0.13 meV per atom in nine of ten, but about one magnetic run in fifty ended in another state."}, "notes": ["The moments are spins alone, and a site's is that within a sphere whose radius is about 0.4 of its atom's shortest bond.", "A label such as Ni1 counts that element's sites, in the structure's order.", "Moments that are too large can reverse the polarisation's sign, as they do in iron.", "r²SCAN puts the magnetic metals Cr, Fe and Co too low in energy beside many of their compounds, so one that has been made can seem unstable, most of all where that element is among its competing phases.", "In our tests r²SCAN made most magnetic metals' net moments too large, a few by over half. A weak moment can be several times too large, and even a large one may not be real."], "caution": "Some of these results are doubtful; see the notes after them.", "values": {"magnetic_order": "ferromagnetic", "kind_of_order_is_decided_in_this_method": true, "net_moment_μB_per_formula_unit": 4.28, "magnetisation_T": 1.51, "site_moments_μB": {"Fe": 2.9, "Ni1": 0.77, "Ni2": 0.84}, "spin_polarisation_at_fermi_level_percent": -72, "list_of_orders": [{"order": "parallel spins", "energy_meV_per_magnetic_atom": 0}, {"order": "spins opposed in none of the Fe–Fe pairs at 2.46 Å, none at 2.55 Å, half at 6.02 Å and half at 6.72 Å", "energy_meV_per_magnetic_atom": 17.7}, {"order": "spins opposed in none of the Fe–Fe pairs at 2.46 Å, none at 2.55 Å, all at 6.02 Å and all at 6.72 Å", "energy_meV_per_magnetic_atom": 36}, {"order": "spins opposed in half of the Fe–Fe pairs at 2.46 Å, 1/4 at 2.55 Å, none at 6.02 Å and 1/4 at 6.72 Å", "energy_meV_per_magnetic_atom": 61}, {"order": "spins opposed in all of the Fe–Fe pairs at 2.46 Å, half at 2.55 Å, none at 6.02 Å and half at 6.72 Å", "energy_meV_per_magnetic_atom": 129}]}, "measured": ["Measured on FeNi2 (alloy, Fm-3m): saturation moment per atom 1.444 μB (2 K, SQUID)."], "structure": {"cell": {"a": 2.469, "b": 13.217, "c": 4.047}, "sites": [["Fe", "4c", 0, 0.2142, 0.25], ["Ni", "4c", 0, 0.5519, 0.25], ["Ni", "4c", 0, 0.8879, 0.25]], "relaxed_in": "r²SCAN", "starting_structure": "a calculated one from the Alexandria database"}, "ground_state": {"method": "r²SCAN", "program": "dft", "energy_above_hull_meV_per_atom": 137}, "notes_on_the_results": {"notes": ["By their coarse meshes of k-points, the list's energies can be several meV off.", "The polarisation is averaged over about 0.1 eV, and is negative since it favours the minority spin.", "Another structure of this formula, one from Alexandria in space group I4_1/amd, lies 122 meV per atom below the crystal.", "This is the lowest state found from 13 collinear starts. The list's distances and energies, per Fe or Ni atom, are from rougher runs with fewer k-points, on the structure relaxed from parallel spins. With the two compared states relaxed and with the full k-points, the best other state of short period (spins opposed in none of the pairs at 2.46 Å, none at 2.55 Å, all at 6.02 Å and all at 6.72 Å) lies 32 meV per Fe or Ni atom higher. An order that turns over less often, as with two layers up and two down, or unevenly, as with one spin in four, lies closer to parallel spins, at +16.9 meV per Fe or Ni atom with the full k-points, but isn't counted as the best other state. The list leaves out further states, from +72 up."]}}